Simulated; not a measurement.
{"series": "recombinative desorption, as the site changes (reaction: H* + H* → H₂(g); crystal: Si; face: (001)-2×1; cover of the other sites: none; site's atoms: Ge and Ge)", "what_changes": "the site", "about": "These values are gathered from the members' own records, and the series may have further members that aren't given here. A pair of members is compared in the methods that have both. The methods disagree on it if two put it in opposite orders, each by more than any stated margin, and it's otherwise too close to tell if one is within that margin. Signs are counted likewise. A percentage is null where the mean size is within the margin. Agreement between methods doesn't show that they're right.", "quantities": [{"quantity": "the barrier from the lowest earlier minimum on the surface to the saddle, in eV", "methods_and_checks": ["Plane-wave PAW DFT on slabs in the DFT code, with no zero-point terms. A learned potential proposed the structures, r²SCAN+rVV10 converged them, and any other method is a single point on those. This sort of step missed our check against measurements. Against 6 measured barriers to the desorption of H₂ from Si, Ge and diamond, and of HCl and HBr from Ge, with zero-point terms added and the lowest of our mechanisms for each, r²SCAN+rVV10 was off by 0.33 eV on average (15% of their mean size), and too high in 4. On the same structures the error was 0.34 eV (15%) in HSE06-D3(BJ), 0.43 eV (19%) in rev-vdW-DF2, 0.49 eV (21%) in RPBE. Of 8 differences over 0.3 eV between those cases, r²SCAN+rVV10 had the right sign in 8, and was off by 0.63 eV (39%) on average. Most of the references rest on desorption peaks with an assumed prefactor, and are uncertain by about 15%. The largest misses, on diamond, are each for one mechanism. RPBE has no dispersion term, so can put a state that dispersion binds, as it does a large adsorbed molecule, far too high. The methods' agreement is therefore also counted without it."], "members": [{"member": "at facing atoms of two dimer rows (Ge–H and Ge–H)", "note": "Its own record lists a doubt. In one of its states a bare dimer is flat, and the methods disagree on what that costs.", "r²SCAN+rVV10": 1.97, "HSE06-D3(BJ)": 2.03, "rev-vdW-DF2": 1.64, "RPBE": 1.72}, {"member": "at neighbouring atoms of two dimers in one row (Ge–H and Ge–H)", "note": "Its own record lists a doubt.", "r²SCAN+rVV10": 1.64, "HSE06-D3(BJ)": 1.71, "rev-vdW-DF2": 1.39, "RPBE": 1.45}, {"member": "at the two atoms of one dimer (Ge–H and Ge–H)", "note": "Its own record lists a doubt.", "r²SCAN+rVV10": 2.02, "HSE06-D3(BJ)": 2.03, "rev-vdW-DF2": 1.79, "RPBE": 1.83}], "agreement": {"margin": 0.03, "all methods but RPBE": {"on_each_member's_sign": {"agree": 3, "disagree": 0}, "on_each_pair's_order": {"agree": 2, "disagree": 0, "too_close_to_tell": 1}}, "all methods": {"on_each_member's_sign": {"agree": 3, "disagree": 0}, "on_each_pair's_order": {"agree": 2, "disagree": 0, "too_close_to_tell": 1}}, "HSE06-D3(BJ) against r²SCAN+rVV10": {"on_each_member's_sign": {"agree": 3, "disagree": 0}, "on_each_pair's_order": {"agree": 2, "disagree": 0, "too_close_to_tell": 1}, "mean_difference": 0.0467, "mean_absolute_difference_as_percent_of_the_mean_size": 2.5, "mean_absolute_difference_in_changes_between_members_as_percent_of_their_mean_size": 15.8}, "rev-vdW-DF2 against r²SCAN+rVV10": {"on_each_member's_sign": {"agree": 3, "disagree": 0}, "on_each_pair's_order": {"agree": 3, "disagree": 0}, "mean_difference": -0.27, "mean_absolute_difference_as_percent_of_the_mean_size": 14.4, "mean_absolute_difference_in_changes_between_members_as_percent_of_their_mean_size": 26.3}, "RPBE against r²SCAN+rVV10": {"on_each_member's_sign": {"agree": 3, "disagree": 0}, "on_each_pair's_order": {"agree": 3, "disagree": 0}, "mean_difference": -0.21, "mean_absolute_difference_as_percent_of_the_mean_size": 11.2, "mean_absolute_difference_in_changes_between_members_as_percent_of_their_mean_size": 15.8}}}, {"quantity": "the largest rise on the whole way from the reactants to the products, any desorption included, in eV", "methods_and_checks": ["Plane-wave PAW DFT on slabs in the DFT code, with no zero-point terms. A learned potential proposed the structures, r²SCAN+rVV10 converged them, and any other method is a single point on those. This sort of step missed our check against measurements. Against 6 measured barriers to the desorption of H₂ from Si, Ge and diamond, and of HCl and HBr from Ge, with zero-point terms added and the lowest of our mechanisms for each, r²SCAN+rVV10 was off by 0.33 eV on average (15% of their mean size), and too high in 4. On the same structures the error was 0.34 eV (15%) in HSE06-D3(BJ), 0.43 eV (19%) in rev-vdW-DF2, 0.49 eV (21%) in RPBE. Of 8 differences over 0.3 eV between those cases, r²SCAN+rVV10 had the right sign in 8, and was off by 0.63 eV (39%) on average. Most of the references rest on desorption peaks with an assumed prefactor, and are uncertain by about 15%. The largest misses, on diamond, are each for one mechanism. RPBE has no dispersion term, so can put a state that dispersion binds, as it does a large adsorbed molecule, far too high. The methods' agreement is therefore also counted without it."], "members": [{"member": "at facing atoms of two dimer rows (Ge–H and Ge–H)", "note": "Its own record lists a doubt. In one of its states a bare dimer is flat, and the methods disagree on what that costs.", "r²SCAN+rVV10": 1.97, "HSE06-D3(BJ)": 2.03, "rev-vdW-DF2": 1.64, "RPBE": 1.72}, {"member": "at neighbouring atoms of two dimers in one row (Ge–H and Ge–H)", "note": "Its own record lists a doubt.", "r²SCAN+rVV10": 1.64, "HSE06-D3(BJ)": 1.71, "rev-vdW-DF2": 1.39, "RPBE": 1.45}, {"member": "at the two atoms of one dimer (Ge–H and Ge–H)", "note": "Its own record lists a doubt.", "r²SCAN+rVV10": 2.02, "HSE06-D3(BJ)": 2.03, "rev-vdW-DF2": 1.79, "RPBE": 1.83}], "agreement": {"margin": 0.03, "all methods but RPBE": {"on_each_member's_sign": {"agree": 3, "disagree": 0}, "on_each_pair's_order": {"agree": 2, "disagree": 0, "too_close_to_tell": 1}}, "all methods": {"on_each_member's_sign": {"agree": 3, "disagree": 0}, "on_each_pair's_order": {"agree": 2, "disagree": 0, "too_close_to_tell": 1}}, "HSE06-D3(BJ) against r²SCAN+rVV10": {"on_each_member's_sign": {"agree": 3, "disagree": 0}, "on_each_pair's_order": {"agree": 2, "disagree": 0, "too_close_to_tell": 1}, "mean_difference": 0.0467, "mean_absolute_difference_as_percent_of_the_mean_size": 2.5, "mean_absolute_difference_in_changes_between_members_as_percent_of_their_mean_size": 15.8}, "rev-vdW-DF2 against r²SCAN+rVV10": {"on_each_member's_sign": {"agree": 3, "disagree": 0}, "on_each_pair's_order": {"agree": 3, "disagree": 0}, "mean_difference": -0.27, "mean_absolute_difference_as_percent_of_the_mean_size": 14.4, "mean_absolute_difference_in_changes_between_members_as_percent_of_their_mean_size": 26.3}, "RPBE against r²SCAN+rVV10": {"on_each_member's_sign": {"agree": 3, "disagree": 0}, "on_each_pair's_order": {"agree": 3, "disagree": 0}, "mean_difference": -0.21, "mean_absolute_difference_as_percent_of_the_mean_size": 11.2, "mean_absolute_difference_in_changes_between_members_as_percent_of_their_mean_size": 15.8}}}, {"quantity": "the reaction energy, in eV", "methods_and_checks": ["Plane-wave PAW DFT on slabs in the DFT code, with no zero-point terms. A learned potential proposed the structures, r²SCAN+rVV10 converged them, and any other method is a single point on those. This sort of step missed our check against measurements. Against 6 measured barriers to the desorption of H₂ from Si, Ge and diamond, and of HCl and HBr from Ge, with zero-point terms added and the lowest of our mechanisms for each, r²SCAN+rVV10 was off by 0.33 eV on average (15% of their mean size), and too high in 4. On the same structures the error was 0.34 eV (15%) in HSE06-D3(BJ), 0.43 eV (19%) in rev-vdW-DF2, 0.49 eV (21%) in RPBE. Of 8 differences over 0.3 eV between those cases, r²SCAN+rVV10 had the right sign in 8, and was off by 0.63 eV (39%) on average. Most of the references rest on desorption peaks with an assumed prefactor, and are uncertain by about 15%. The largest misses, on diamond, are each for one mechanism. RPBE has no dispersion term, so can put a state that dispersion binds, as it does a large adsorbed molecule, far too high. The methods' agreement is therefore also counted without it."], "members": [{"member": "at facing atoms of two dimer rows (Ge–H and Ge–H)", "note": "Its own record lists a doubt. In one of its states a bare dimer is flat, and the methods disagree on what that costs.", "r²SCAN+rVV10": 1.16, "HSE06-D3(BJ)": 1.07, "rev-vdW-DF2": 0.6, "RPBE": 0.44}, {"member": "at neighbouring atoms of two dimers in one row (Ge–H and Ge–H)", "note": "Its own record lists a doubt.", "r²SCAN+rVV10": 1.22, "HSE06-D3(BJ)": 1.14, "rev-vdW-DF2": 0.68, "RPBE": 0.53}, {"member": "at the two atoms of one dimer (Ge–H and Ge–H)", "note": "Its own record lists a doubt.", "r²SCAN+rVV10": 1.33, "HSE06-D3(BJ)": 1.3, "rev-vdW-DF2": 0.97, "RPBE": 0.81}], "agreement": {"margin": 0.03, "all methods but RPBE": {"on_each_member's_sign": {"agree": 3, "disagree": 0}, "on_each_pair's_order": {"agree": 3, "disagree": 0}}, "all methods": {"on_each_member's_sign": {"agree": 3, "disagree": 0}, "on_each_pair's_order": {"agree": 3, "disagree": 0}}, "HSE06-D3(BJ) against r²SCAN+rVV10": {"on_each_member's_sign": {"agree": 3, "disagree": 0}, "on_each_pair's_order": {"agree": 3, "disagree": 0}, "mean_difference": -0.0667, "mean_absolute_difference_as_percent_of_the_mean_size": 5.4, "mean_absolute_difference_in_changes_between_members_as_percent_of_their_mean_size": 35.3}, "rev-vdW-DF2 against r²SCAN+rVV10": {"on_each_member's_sign": {"agree": 3, "disagree": 0}, "on_each_pair's_order": {"agree": 3, "disagree": 0}, "mean_difference": -0.487, "mean_absolute_difference_as_percent_of_the_mean_size": 39.4, "mean_absolute_difference_in_changes_between_members_as_percent_of_their_mean_size": 117.6}, "RPBE against r²SCAN+rVV10": {"on_each_member's_sign": {"agree": 3, "disagree": 0}, "on_each_pair's_order": {"agree": 3, "disagree": 0}, "mean_difference": -0.643, "mean_absolute_difference_as_percent_of_the_mean_size": 52.0, "mean_absolute_difference_in_changes_between_members_as_percent_of_their_mean_size": 117.6}}}]}